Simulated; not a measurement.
{"formula": "LaHfNbO6", "space_group": "P-31c", "property": "relaxed structure and formation energy", "method": {"name": "r²SCAN", "program": "dft", "known_error": "On oxides and halides in our tests, it missed measured formation enthalpies by 0.07 eV per atom and volumes by 1% on average. Its competing phases and elements may have used one too. Put on one zero, their energies agreed within 0.13 meV per atom in nine of ten, but about one magnetic run in fifty ended in another state."}, "notes": ["A learned potential took the relaxation's first steps, and DFT finished it. No distortion of lower symmetry was looked for, except any that an order of spins or orbitals brings, so the crystal may be unstable against one.", "The values with spin–orbit coupling rest on a further run, with no atom moved. All the others leave it out.", "The hull is built from a list of measured and predicted phases of these elements, in the same method. Most of those were relaxed by a learned potential and then loosely by DFT, which in a few left the potential's cell as it was.", "In our tests the cohesive energies of 22 transition metals missed by 0.4 eV per atom on average, and a compound carries its elements' errors in proportion.", "Our list of phases has no other structure of this formula, so none was compared.", "In a wide-gap oxide of Ti, V, Nb, Ta, Mo or W, the gap in r²SCAN is typically 0 to 15% below the measured edge of absorption, by our tests."], "structure": {"cell": {"a": 5.392, "c": 10.233}, "sites": [["La", "2b", 0, 0, 0], ["Hf", "2c", "1/3", "2/3", 0.25], ["Nb", "2d", "2/3", "1/3", 0.25], ["O", "12i", 0.0117, 0.3742, 0.6424]], "relaxed_in": "r²SCAN", "before_relaxation": {"source": "a calculated one from the Alexandria database", "space_group": "P-31c", "cell": {"a": 5.427, "c": 10.307}, "sites": [["La", "2b", 0, 0, 0], ["Hf", "2c", "1/3", "2/3", 0.25], ["Nb", "2d", "2/3", "1/3", 0.25], ["O", "12i", 0.0087, 0.3703, 0.6421]]}}, "values": {"formation_energy_eV_per_atom": -3.481, "energy_above_hull_meV_per_atom": 69, "cohesive_energy_eV_per_atom": 7.23, "band_gap_eV": 4.29, "gap_is_direct": false, "least_direct_gap_eV": 4.3, "density_g_per_cm3": 6.53, "volume_Å3_per_atom": 14.32, "magnetic_order": "none", "formation_energy_with_spin_orbit_eV_per_atom": -3.48, "band_gap_with_spin_orbit_eV": 4.26, "least_direct_gap_with_spin_orbit_eV": 4.29, "dimensions_of_bonding": 3, "is_polar": false, "nearest_neighbours_Å": {"Nb–O": 1.99, "Hf–O": 2.08, "La–O": 2.46}, "neighbours": {"La": "6 O at 2.46 Å [LaO₆ octahedron]", "Hf": "6 O at 2.08 Å [HfO₆ octahedron, angles 78 to 94°]", "Nb": "6 O at 1.99 Å [NbO₆ octahedron, angles 82 to 94°]", "O": "1 Nb at 1.99 Å, 1 Hf at 2.08 Å (Nb–O–Hf 100°) and 1 La at 2.46 Å"}, "shortest_distances_of_other_pairs_Å": {"Hf–Nb": 3.11}, "lowest_mixture_of_other_formulas": [{"formula": "LaNbO4", "space_group": "C2/c", "share_of_atoms": 0.667, "formation_energy_eV_per_atom": -3.424, "structure_is_from": "the Materials Project"}, {"formula": "HfO2", "space_group": "P2_1/c", "share_of_atoms": 0.333, "formation_energy_eV_per_atom": -3.802, "structure_is_from": "the Materials Project"}], "energy_above_that_mixture_meV_per_atom": 69}, "notes_on_the_results": {"notes": ["Through its 6 O, La shares corners with 6 Hf and 6 Nb. Through its 6 O, Hf shares edges with 3 Nb, and corners with 6 La. Through its 6 O, Nb shares edges with 3 Hf, and corners with 6 La.", "The formation energy is relative to double hcp La, hcp Hf, bcc Nb and O₂ molecules.", "No moments survive from a start with parallel spins.", "The band gap is indirect, from M to a point near k = (0.66, −0.32, 0.13). The least direct gap lies at M. Here k is in the reciprocal axes of the conventional cell."]}, "run_times": {"relaxation_and_ground_state": ["The learned potential PET-MAD, first guess at the structure, which DFT may not use (18 atoms): 10 s on 4 vCPUs (Intel Xeon).", "r²SCAN single point, 3 runs (18 atoms): from 9 s (32 k-points) to 16 s (48 k-points, spin-polarised) on 4 vCPUs (AMD EPYC), summing to 40 s.", "r²SCAN relaxation (18 atoms, 48 k-points, 5 steps): 14 s on 4 vCPUs (AMD EPYC).", "r²SCAN single point with band energies, 3 runs (18 atoms, 48 k-points): from 13 s (bands at 19 k-points) to 16 s (bands at 37 k-points) on 4 vCPUs (AMD EPYC), summing to 43 s.", "r²SCAN+SOC single point with band energies (18 atoms, 32 k-points, bands at 8 k-points): 12 s on 16 vCPUs (AMD EPYC).", "Together these used 10 vCPU-minutes."]}}